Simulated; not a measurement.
{"formula": "GaPoBr", "space_group": "P2_1/c", "property": "point defect", "of": {"defect": "Ga vacancy"}, "method": {"name": "r²SCAN+rVV10 supercell at one k-point, searched from several starting structures in PBEsol, corrected for its size, and set against HSE06's band edges", "program": "VASP 6.6.1, with our DFT code for the band edges and the permittivity, and pydefect 0.10.1 for the correction", "known_error": "This sort of defect wasn't checked systematically, but donors' levels deeper than 0.1 eV were 0.4 eV from measured ones on average, and anion vacancies' 0.6 eV; formation energies were 0.5 eV off for Schottky and Frenkel pairs, nearly all in halides, and a like calculation of neutral oxygen vacancies was 0.8 eV off."}, "notes": ["Charges from +3 to −3 were calculated, in a supercell of 48 atoms whose images lie 11.0 Å apart. There, at one mean-value k-point, away from Γ, VASP relaxed 48 defect structures with PBEsol, and then, with r²SCAN+rVV10, the best at each charge that the defect held. A relaxation stops, often at its first step in the second functional, once it is predicted to gain under 4 meV more in the first or 8 meV in the second, and that gain is counted. One that runs out of steps may have up to 50 meV left. The size correction (after Kumagai and Oba) uses a static permittivity of 6.0 to 12.3 by axis.", "The remaining notes are on the crystal's structure and ground state.", "Nearly all the compounds of Po from which the hull is built are copies of like elements' compounds, so a missing competing phase is likelier than usual.", "Without spin–orbit coupling, the gap in r²SCAN+rVV10 of a compound of Pb, Bi or Po can be far wider than the real one, as it is in PbTe and Bi₂Te₃.", "With spin–orbit coupling a gap in r²SCAN+rVV10 is usually too narrow, so it needn't be nearer the real one than the gap without."], "caution": "Some of these results are doubtful; see the notes after them.", "values": {"host_band_gap_eV": 2.19, "stable_charges": [3, 1, 0, -1, -2, -3], "transition_levels": [{"charges": "+3/+1", "above_valence_band_eV": 0.05, "below_conduction_band_eV": 2.14}, {"charges": "+1/0", "above_valence_band_eV": 0.85, "below_conduction_band_eV": 1.35}, {"charges": "0/-1", "above_valence_band_eV": 1.07, "below_conduction_band_eV": 1.12}, {"charges": "-1/-2", "above_valence_band_eV": 1.51, "below_conduction_band_eV": 0.69}, {"charges": "-2/-3", "above_valence_band_eV": 1.86, "below_conduction_band_eV": 0.34}], "formation_energy_with_fermi_level_at_valence_band_top_eV": {"+3": 0.99, "+2": 1.21, "+1": 1.1, "0": 1.95, "-1": 3.02, "-2": 4.53, "-3": 6.38}, "formation_energy_with_fermi_level_in_mid_gap_eV": 1.92, "growth_for_these_energies": {"favours_the_defect": "most", "chemical_potentials_from_elements_at_0_K_eV": {"Ga": -0.61}, "in_equilibrium_with": ["Br₂ gas at 1000 K and 1 bar", "elemental Po"]}, "opposite_growth": {"chemical_potentials_from_elements_at_0_K_eV": {"Ga": -0.34}, "in_equilibrium_with": ["solid GaBr₃ from the Materials Project", "solid Ga₃Po₃Br (structure by analogy)"], "adds_to_formation_energy_eV": 0.27}, "unpaired_electrons": {"+3": 0, "+1": 0, "0": 1, "-1": 0, "-2": 1, "-3": 0}, "capture_of_a_carrier": {"charge_before": 0, "captures": "electron", "zero_phonon_line_eV": 1.12, "relaxation_energy_eV": 0.25, "mean_phonon_energy_meV": 19, "huang_rhys_factor": 13.0, "classical_barrier_to_nonradiative_capture_eV": 0.77, "emission_peak_if_radiative_eV": 0.87, "emission_width_at_300_K_eV": 0.27}}, "structure": {"cell": {"a": 7.424, "b": 7.317, "c": 8.154, "beta": 117.71}, "sites": [["Ga", "4e", 0.0341, 0.1999, 0.3983], ["Po", "4e", 0.2063, 0.6379, 0.9322], ["Br", "4e", 0.3195, 0.1153, 0.0833]], "relaxed_in": "r²SCAN+rVV10", "starting_structure": "a guess, made by putting other elements into another crystal's structure, with its cell estimated from like compounds, by learned potentials and a fit to DFT's volumes"}, "ground_state": {"method": "r²SCAN+rVV10", "program": "our DFT code", "energy_above_hull_meV_per_atom": 20, "magnetic_order": "none"}, "notes_on_the_results": {"notes": ["Aligned by the mean electrostatic potential, HSE06's valence-band top lies 0.22 eV below r²SCAN+rVV10's, and its conduction-band bottom 0.18 eV above r²SCAN+rVV10's, whose gap is 1.79 eV with the supercell's settings. These values leave out spin–orbit coupling, which narrows the ground state's gap by 0.56 eV. Unless it is said below, a deep level stays put while those edges move, so its depth changes by that edge's shift.", "The level (+3/+1) takes more than one electron at once (negative U), and there the charge +2 lies 0.17 eV higher.", "At a charge of −3, its nearest Br (at first 2.37 Å away) moves about 0.55 Å outwards, and its 3 nearest Po (at first 2.72 to 2.76 Å away) move by up to 0.1 Å outwards and 0.4 Å inwards. At a charge of −2, with one unpaired electron and 79% of the atoms' spin on two Po, its nearest Br (at first 2.37 Å away) moves about 0.4 Å outwards, and its 3 nearest Po (at first 2.72 to 2.76 Å away) move by up to 0.2 Å outwards and 0.7 Å inwards. At a charge of −1, one Br atom nearby moves 1.7 Å, and then has 1 Po at 2.70 Å, and 3 atoms have between them formed 2 Br–Po bonds of 2.70 to 3.04 Å. At a charge of 0, with one unpaired electron and 76% of the atoms' spin on two Po, one Br atom nearby moves 1.7 Å, and then has 1 Po at 2.71 Å, and 3 atoms have between them formed 2 Br–Po bonds of 2.71 to 3.03 Å. At a charge of +1, one Po atom nearby moves 1.7 Å towards the site, and then has 2 Br at 2.68 to 3.06 Å, 1 Ga at 2.85 Å and 1 Po at 3.07 Å.", "At a charge of 0 the defect can capture an electron from the conduction-band bottom, which frees 1.12 eV. The atoms then move, by 4.5 amu^½ Å in mass-weighted distance, and give 0.25 eV to phonons, so the emission peaks at 0.87 eV. Of that relaxation, 0.09 eV is the correction for the cell's size, mostly for the ions' polarisation beyond it. The motion and its forces are only those within the cell. By the forces that set off that motion, the phonons' mean energy is 19 meV, and so the Huang–Rhys factor is 13. That makes the band 0.16 eV wide at half its height in the cold, and 0.27 eV at 300 K. The two states' parabolas cross 0.77 eV up, which is the classical barrier to capture without light. Any error in HSE06's gap passes into these energies. Stiff modes rule the phonons' mean energy, so the Huang–Rhys factor is a lower bound. In our tests in GaN, this method's emission peaks were 0.15 to 0.9 eV too low.", "At a charge of −1 or above, the vacancy's holes can bond the anions around it in many ways. So further starting structures brought those anions together, or moved one towards the empty site. The most promising new structures, if any, were also relaxed in r²SCAN+rVV10, and count where it finds them clearly lower. A still lower one isn't ruled out. That near the valence-band top, and at so high a charge, (+3/+1) may not lie in the gap at all, given the error of the correction for the cell's size.", "Br₂ is taken as no richer than at 1000 K and 1 bar, and all else is at 0 K. With the Fermi level less than 0.07 eV below the conduction-band bottom its energy is below zero, so it would form until it had pushed the Fermi level back.", "The size correction reaches 1.7 eV, so the energy at a charge of −3 is less sure. The level (+3/+1) lies inside r²SCAN's own valence band, and would leave the gap if it moved with that edge to HSE06's. The charge 0 is stable by only 0.11 eV, which is within this method's error, so it may not be stable at all. Its structure at a charge of +3 isn't described here, and may differ by bonds that are broken or made. Only the nearest neighbours are listed, so longer bonds may be left out.", "The remaining notes are on the crystal's structure and ground state.", "The crystal lies 20 meV per atom above another structure of this formula, one built by analogy with a form of GaTeCl, in space group Pnnm."]}, "run_times": {"this_property": ["Our DFT code, r²SCAN single point (12 atoms, 30 k-points): 18 s on 4 vCPUs (Intel Xeon).", "Our DFT code, r²SCAN single point (12 atoms, 5×5×5 k-mesh): 14 s on 16 vCPUs (Intel Xeon).", "Our DFT code, r²SCAN single point with band energies (12 atoms, 30 k-points, bands at 85 k-points): 25 s on 16 vCPUs (Intel Xeon).", "Our DFT code, r²SCAN single point with band energies, 3 runs (12 atoms): from 23 s (30 k-points, bands at 10 k-points) to 44 s (48 k-points, bands at 4 k-points) on 4 vCPUs (Intel Xeon), summing to 1.7 min.", "Our DFT code, HSE06 single point with band energies (12 atoms, 30 k-points, bands at 2 k-points): 3.3 min on 16 vCPUs (Intel Xeon).", "Our DFT code, r²SCAN DFPT Γ-point phonons, permittivity and Born charges with their ground state (12 atoms, 36 k-points, 360-point k-mesh for the field's response in a reduced basis): 26 min on 16 vCPUs (Intel Xeon).", "pydefect, finite-size charge corrections, 57 runs: 1 to 3 s each on 4 vCPUs, summing to 2.2 min.", "Its runs, timed or not, include those on the perfect crystal, and any on an element, but not those behind its hull of competing phases."]}}